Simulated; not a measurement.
{"series": "Guests put into the same voids of amorphous Ta₅₀N₃₂O₁₈, in which only the guest changes", "guest": "Sn", "host": "amorphous Ta₅₀N₃₂O₁₈", "what": "One extra Sn atom, put in turn into each cell's roomiest void and the roomiest that lies 4.5 Å or more from that, and the lowest way that was found out of the place in which it comes to rest. That can be the site of a host atom, which it has pushed away. These are single hops, often uphill or with neighbours moving too, and not a path across the film.", "method": "Plane-wave PAW DFT in our DFT code, in neutral cells at the host's own lattice, with a Gaussian smearing of 0.1 eV and no vibrational terms. r²SCAN relaxed the atoms to about 0.025 eV/Å, and ran climbing-image elastic bands to 0.06, at the one k-point (¼, ¼, ¼) and without the program's default test that a top has only one unstable direction. Its energies are single points with a search for lower electronic states, on a shifted 2×2×2 mesh, with a smooth cutoff centred on 540 eV, and are extrapolated to no smearing. PBEsol and RPBE have the same structures, scaled to the host's volume in that functional, with no relaxation or search of their own, so a very low barrier can come out negative. They start from r²SCAN's state, or for a foreign guest from V to Ni afresh, with a moment on it.", "search": "The learned potential PET-MAD-S 1.6 let the guest fall, up to six times, to any lower state that it found within 2 Å or behind a barrier under 0.3 eV. It then pulled it in up to 16 directions until it rested in a well 2 Å or more away, and relaxed up to six of those paths. r²SCAN ran up to four of the lowest. From r²SCAN's start, another learned potential then made bands to up to 32 points around the guest, and r²SCAN ran up to three of the lowest. Where r²SCAN met a lower start, both searches proposed again from there, for up to six rounds in all. r²SCAN's lowest band from the last start that moves the guest 1.8 Å or more is given, with any that ends in a well preferred.", "definitions": "The solution energy is the cell's with the guest, less the host's and that of an atom of the guest's element. Where the host relaxed to a lower state once the guest was taken out, that state is the reference (host_settled_by_eV). The barrier is the path's top over its start, and the top over the element is the sum of those two. Any settling of the glass along the path counts in its top and end. An element's reference is its crystal, relaxed in each functional: white (β) Sn. A rate is (kT/h) exp(−barrier/kT), with that prefactor assumed, for a guest that is already at the start. It ignores the hop back, and so is no rate of diffusion. Neighbours lie within 0.45 Å of the sum of the two covalent radii. Charges and volumes are Bader's, and are null where the program warned of unstable basins at or beside the guest, and for Be, whose charges proved erratic. Moments are Hirshfeld's, and in a host that is otherwise no magnet a small one on the cell alone may be an artefact. atoms_near lists those within 3.6 Å of the guest, by their x, y and z from it in Å. band is at the one k-point, and gives each image's distance of the guest from its start in Å, and its energy in eV. Of the other bands, an unfinished one was usually stopped as too high, so its top is no saddle, and one to no well ends under 0.05 eV below its top. band's_warnings are the program's own codes. estimated_change_at_a_relaxed_volume_eV comes from the pressures and the bulk modulus, and isn't included in any value.", "lab_check": "This missed its check. It rests on three loose measurements of Cu's activation energy, with a mark of 25% on average. The last probably includes the energy of solution, and our mean top over the element is 58% under it. We found no value that we could use for amorphous Ta–N, Ta–Si–N, Ti–Si–N, W–N or a carbide. In 32 scored cases in metallic glasses the same barrier was on average 53% off, and too low in all. So these single hops' barriers and rates shouldn't be taken for those of long-range diffusion. No solution energy was checked.", "known_errors": "Sites differ, so in nitrides and carbides a case's mean solution energy has a standard error of about 0.24 eV (34% of its typical size), and its mean barrier one of 0.23 eV (18%). In other hosts those are 0.16 eV (26%) and 0.18 eV (16%). A missed path leaves a barrier too high, and a missed site leaves a solution energy too high and usually its barrier too low. A settling of the glass that no run exposed counts as binding, and leaves a solution energy too low. The later rounds of the search lowered the first round's top by over 0.1 eV in 161 of 791 voids. In 5% of hops the motion across the top is chiefly the host's, so the barrier of the guest's own step may differ. In 15 cases, a search twice as hard from another seed moved 90 solution energies by a mean of 0.24 eV (31% of their mean size): 22 down and 14 up by over 0.1 eV, and at worst by 2.0. It moved 88 barriers by a mean of 0.29 eV (22% of their mean size): 22 down and 24 up by over 0.1 eV, and at worst by 2.5. It moved those 15 cases' mean barriers by a mean of 0.16 eV (12% of their mean size). Going from the one k-point to the mesh moved 1309 barriers of voids and vacancies by a mean of 0.05 eV (5% of their mean size), and a 3×3×3 mesh then moved 16 voids' barriers by a mean of 0.02 eV (1% of their mean size). VASP's r²SCAN, on the same structures, differed from 23 barriers by a mean of 0.005 eV (0.5% of their mean size). The test of a top's order left 13 voids' barriers unchanged, 12 of them in metallic glasses. Three more, in trial cells of nitrides, gave no comparison, as the repeat found a lower start. No larger cell was tried.", "the_host": {"cells": "3 periodic cells with no surface, chosen from four or five for a low energy and no strong Bragg peak, though so small a cell can be partly ordered or demixed. Learned potentials quenched them from the melt (NEP89, under 1 GPa, at about 100 and 600 K/ps; PET-MAD-S 1.6 at about 300 K/ps), with springs to keep hot anions from pairing. The learned PET-MAD-S 1.6 annealed each briefly and kept whichever of 410 or more local disturbances, swaps of unlike atoms among them, lowered it, and r²SCAN relaxed it to about zero stress. Such a glass can still settle further, and a deposited film can be more porous, less pure or crystalline.", "atoms_in_a_cell": {"N": 36, "O": 20, "Ta": 56}, "in_r²SCAN_without_spin": {"density_g_cm3": 13.16, "one_cell's_rough_bulk_modulus_GPa": 230, "states_at_the_Fermi_level_per_eV_and_atom": 0.28, "mean_Bader_charges_e": {"N": -1.71, "O": -1.29, "Ta": 1.56}}}, "over_the_voids": {"solution_energy_eV": {"count": 6, "mean": {"PBEsol": 1.33, "RPBE": 1.83}, "r²SCAN's_range": [0.5], "r²SCAN's_standard_error": 0.31, "methods'_agreement_beyond_0.05_eV": {"on_each_member's_sign": {"agree": 6, "disagree": 0}, "on_each_pair's_order": {"agree": 12, "disagree": 3}}}, "barrier_eV": {"count": 6, "mean": {"r²SCAN": 1.82, "PBEsol": 1.79}, "r²SCAN's_range": [1.22, 2.66], "r²SCAN's_standard_error": 0.2, "methods'_agreement_beyond_0.05_eV": {"on_each_member's_sign": {"agree": 6, "disagree": 0}, "on_each_pair's_order": {"agree": 12, "disagree": 2, "too_close_to_tell": 1}}}, "top_over_the_element_eV": {"count": 6, "mean": {"r²SCAN": 3.38, "PBEsol": 3.12, "RPBE": 3.54}, "r²SCAN's_range": [2.45], "r²SCAN's_standard_error": 0.31, "methods'_agreement_beyond_0.05_eV": {"on_each_member's_sign": {"agree": 6, "disagree": 0}, "on_each_pair's_order": {"agree": 12, "disagree": 3}}}}, "voids": [{"cell": 1, "barrier_eV": {"PBEsol": 2.15, "RPBE": 2.03}, "end_over_start_eV": {"PBEsol": 1.26, "RPBE": 1.28}, "log10_of_the_hop's_rate_per_s": {"100 °C": {"r²SCAN": -12.8, "PBEsol": -16.2, "RPBE": -14.6, "spread": 3.4}, "400 °C": {"r²SCAN": -1.1, "PBEsol": -3.0, "RPBE": -2.1, "spread": 1.9}}, "in_r²SCAN": {"start's_distance_from_the_void_Å": 1.1, "at_the_start": {"neighbours": {"N": {"count": 1, "shortest_Å": 2.39, "mean_Å": 2.39}, "O": {"count": 1, "shortest_Å": 2.25, "mean_Å": 2.25}, "Ta": {"count": 8, "shortest_Å": 2.74, "mean_Å": 3.03}}, "charge_e": -0.11, "volume_Å³": 22.1, "moment_μB": 0.0}, "host_atoms_displaced_over_1_Å_at_the_start": {"N": 1, "O": 1}, "rise_in_the_cell's_pressure_on_insertion_GPa": 4.39, "estimated_change_at_a_relaxed_volume_eV": {"solution_energy": -0.36, "barrier": -0.03}, "at_the_top": {"neighbours": {"Ta": {"count": 7, "shortest_Å": 2.73, "mean_Å": 2.91}}, "charge_e": -0.25, "volume_Å³": 21.3, "moment_μB": 0.0}, "moving_most_across_the_top": "Ta, 2.8 Å from the guest", "at_the_end": {"neighbours": {"N": {"count": 2, "shortest_Å": 2.22, "mean_Å": 2.29}, "Ta": {"count": 11, "shortest_Å": 2.73, "mean_Å": 3.05}}, "charge_e": 0.07, "volume_Å³": 18.4, "moment_μB": 0.0}, "jump_Å": 2.97, "neighbours_left_behind": 7, "other_atoms_that_moved_over_1_Å": ["Ta 2.6", "Ta 1.9", "N 1.8"], "band": [[0.0, 0.0], [0.7, 0.82], [1.0, 1.84], [1.0, 1.48], [2.1, 1.74], [3.1, -0.16], [3.1, 0.64], [3.1, 1.44], [3.1, 0.21], [3.0, 1.11], [3.0, 1.01]], "band_ended_unconverged_with_forces_eV_Å": {"at_its_top": 0.011, "largest": 0.074}, "other_bands'_tops_eV": ["3.59", "4.42"], "moved_with_spin": false, "rise_in_the_cell's_pressure_from_start_to_top_GPa": 0.15}}, {"cell": 1, "doubts": ["Some of these results are doubtful; see the notes after them."], "solution_energy_eV": {"PBEsol": 1.32, "RPBE": 2.05}, "barrier_eV": {"r²SCAN": 1.22, "PBEsol": 1.18, "RPBE": 1.35}, "top_over_the_element_eV": {"r²SCAN": 2.84, "PBEsol": 2.5, "RPBE": 3.4}, "end_over_start_eV": {"r²SCAN": 1.19, "PBEsol": 1.12, "RPBE": 1.33}, "log10_of_the_hop's_rate_per_s": {"100 °C": {"r²SCAN": -3.6, "PBEsol": -3.0, "RPBE": -5.3, "spread": 2.3}, "400 °C": {"r²SCAN": 4.0, "PBEsol": 4.3, "RPBE": 3.1, "spread": 1.2}}, "in_r²SCAN": {"start's_distance_from_the_void_Å": 1.4, "at_the_start": {"neighbours": {"O": {"count": 2, "shortest_Å": 2.11, "mean_Å": 2.24}, "Ta": {"count": 6, "shortest_Å": 2.83, "mean_Å": 3.19}}, "charge_e": 0.73, "volume_Å³": 20.3, "moment_μB": 0.0, "atoms_near": "O -0.89 0.99 -1.63; O -0.14 -2.34 -0.41; O -0.01 2.38 0.96; N -0.61 -1.28 2.26; Ta -2.36 -0.43 1.50; Ta 1.39 -1.41 2.16; O 2.71 -0.03 1.45; Ta 2.99 -0.83 -0.37; Ta -0.34 3.14 -0.92; O 1.35 0.92 -2.96; O -1.82 1.28 2.55; O -1.92 -1.83 -2.11; N 1.98 -2.20 -1.67; O 1.82 2.74 -0.87; Ta -1.34 -2.98 1.19; Ta -3.01 1.18 -1.37; O 0.16 -1.12 -3.37"}, "host_atoms_displaced_over_1_Å_at_the_start": {"O": 1}, "rise_in_the_cell's_pressure_on_insertion_GPa": 1.59, "estimated_change_at_a_relaxed_volume_eV": {"solution_energy": -0.05, "barrier": 0.0}, "at_the_top": {"neighbours": {"O": {"count": 4, "shortest_Å": 1.99, "mean_Å": 2.16}, "Ta": {"count": 4, "shortest_Å": 2.67, "mean_Å": 3.19}}, "charge_e": 1.47, "volume_Å³": 17.7, "moment_μB": 0.0}, "moving_most_across_the_top": "the guest", "at_the_end": {"neighbours": {"O": {"count": 4, "shortest_Å": 1.99, "mean_Å": 2.12}, "Ta": {"count": 4, "shortest_Å": 2.62, "mean_Å": 3.2}}, "charge_e": 1.53, "volume_Å³": 16.9, "moment_μB": 0.0}, "jump_Å": 1.95, "neighbours_left_behind": 6, "other_atoms_that_moved_over_1_Å": [], "band": [[0.0, 0.0], [0.1, 0.06], [0.2, 0.13], [0.5, 0.29], [0.9, 0.46], [1.2, 0.64], [1.4, 0.8], [1.5, 1.08], [1.7, 1.23], [1.8, 1.2], [1.9, 1.17]], "moved_with_spin": false, "rise_in_the_cell's_pressure_from_start_to_top_GPa": 0.08}, "notes_on_the_results": {"doubts": ["The end lies under 0.05 eV below the top, on the band or in the single points, so the guest may fall straight back."]}}, {"cell": 2, "barrier_eV": {"PBEsol": 1.49, "RPBE": 1.37}, "end_over_start_eV": {"PBEsol": 1.42, "RPBE": 1.28}, "log10_of_the_hop's_rate_per_s": {"100 °C": {"r²SCAN": -8.8, "PBEsol": -7.2, "RPBE": -5.5, "spread": 3.3}, "400 °C": {"r²SCAN": 1.1, "PBEsol": 2.0, "RPBE": 2.9, "spread": 1.8}}, "in_r²SCAN": {"start's_distance_from_the_void_Å": 0.4, "at_the_start": {"neighbours": {"O": {"count": 2, "shortest_Å": 2.24, "mean_Å": 2.28}, "Ta": {"count": 5, "shortest_Å": 2.96, "mean_Å": 3.2}}, "charge_e": 1.01, "volume_Å³": 19.6, "moment_μB": 0.0}, "host_atoms_displaced_over_1_Å_at_the_start": {"N": 2}, "rise_in_the_cell's_pressure_on_insertion_GPa": 1.98, "estimated_change_at_a_relaxed_volume_eV": {"solution_energy": -0.08, "barrier": -0.08}, "at_the_top": {"neighbours": {"N": {"count": 1, "shortest_Å": 2.19, "mean_Å": 2.19}, "O": {"count": 3, "shortest_Å": 2.16, "mean_Å": 2.27}, "Ta": {"count": 6, "shortest_Å": 3.06, "mean_Å": 3.23}}, "charge_e": 1.47, "volume_Å³": 17.0, "moment_μB": 0.0}, "moving_most_across_the_top": "the guest", "at_the_end": {"neighbours": {"N": {"count": 2, "shortest_Å": 2.13, "mean_Å": 2.22}, "O": {"count": 2, "shortest_Å": 2.15, "mean_Å": 2.17}, "Ta": {"count": 7, "shortest_Å": 2.84, "mean_Å": 3.22}}, "charge_e": 1.56, "volume_Å³": 15.1, "moment_μB": 0.0, "cell's_moment_μB": 0.3}, "jump_Å": 2.3, "neighbours_left_behind": 3, "other_atoms_that_moved_over_1_Å": ["N 1.7", "Ta 1.0"], "band": [[0.0, 0.0], [0.1, 0.3], [0.1, 0.86], [0.1, 1.36], [0.0, 1.13], [0.6, 1.43], [1.5, 1.63], [1.9, 1.73], [2.3, 1.64]], "other_bands'_tops_eV": ["2.08 (unfinished)", "2.26 (unfinished)", "2.40 (unfinished)", "2.79 (unfinished)", "3.41 (unfinished)"], "moved_with_spin": false, "rise_in_the_cell's_pressure_from_start_to_top_GPa": 0.81}}, {"cell": 2, "solution_energy_eV": {"r²SCAN": 2.04, "PBEsol": 2.03, "RPBE": 2.55}, "barrier_eV": {"r²SCAN": 1.99, "PBEsol": 2.2, "RPBE": 1.85}, "top_over_the_element_eV": {"r²SCAN": 4.04, "PBEsol": 4.23, "RPBE": 4.4}, "end_over_start_eV": {"r²SCAN": 1.66, "PBEsol": 1.84, "RPBE": 1.66}, "log10_of_the_hop's_rate_per_s": {"100 °C": {"r²SCAN": -14.0, "PBEsol": -16.8, "RPBE": -12.0, "spread": 4.8}, "400 °C": {"r²SCAN": -1.8, "PBEsol": -3.3, "RPBE": -0.7, "spread": 2.6}}, "in_r²SCAN": {"start's_distance_from_the_void_Å": 1.6, "at_the_start": {"neighbours": {"Ta": {"count": 8, "shortest_Å": 2.68, "mean_Å": 3.02}}, "charge_e": -0.84, "volume_Å³": 26.3, "moment_μB": 0.0}, "host_atoms_displaced_over_1_Å_at_the_start": {"N": 2, "O": 3, "Ta": 4}, "rise_in_the_cell's_pressure_on_insertion_GPa": 2.61, "estimated_change_at_a_relaxed_volume_eV": {"solution_energy": -0.14, "barrier": -0.29}, "at_the_top": {"neighbours": {"Ta": {"count": 7, "shortest_Å": 2.72, "mean_Å": 2.94}}, "charge_e": -0.46, "volume_Å³": 24.8, "moment_μB": 0.0}, "moving_most_across_the_top": "O, 3.0 Å from the guest", "at_the_end": {"neighbours": {"Ta": {"count": 8, "shortest_Å": 2.67, "mean_Å": 2.98}}, "charge_e": -0.57, "volume_Å³": 24.5, "moment_μB": 0.0}, "jump_Å": 2.24, "neighbours_left_behind": 4, "other_atoms_that_moved_over_1_Å": ["O 1.6", "O 1.1", "O 1.0"], "band": [[0.0, 0.0], [0.2, 0.81], [0.2, 0.58], [1.5, 1.34], [1.9, 1.9], [2.1, 1.82], [2.2, 1.66]], "other_bands'_tops_eV": ["2.64", "3.17 (unfinished)", "3.23 (unfinished)"], "moved_with_spin": false, "rise_in_the_cell's_pressure_from_start_to_top_GPa": 2.05}}, {"cell": 3, "solution_energy_eV": {"r²SCAN": 0.9, "PBEsol": 0.67, "RPBE": 1.31}, "barrier_eV": {"PBEsol": 1.4, "RPBE": 1.15}, "top_over_the_element_eV": {"r²SCAN": 2.45, "PBEsol": 2.07, "RPBE": 2.46}, "end_over_start_eV": {"r²SCAN": 1.46, "PBEsol": 1.48, "RPBE": 1.06}, "log10_of_the_hop's_rate_per_s": {"100 °C": {"r²SCAN": -8.1, "PBEsol": -6.0, "RPBE": -2.6, "spread": 5.5}, "400 °C": {"r²SCAN": 1.5, "PBEsol": 2.7, "RPBE": 4.6, "spread": 3.1}}, "in_r²SCAN": {"start's_distance_from_the_void_Å": 0.8, "at_the_start": {"neighbours": {"N": {"count": 1, "shortest_Å": 2.17, "mean_Å": 2.17}, "O": {"count": 1, "shortest_Å": 2.23, "mean_Å": 2.23}, "Ta": {"count": 3, "shortest_Å": 3.22, "mean_Å": 3.33}}, "charge_e": 1.34, "volume_Å³": 20.4, "moment_μB": 0.0}, "host_atoms_displaced_over_1_Å_at_the_start": {}, "rise_in_the_cell's_pressure_on_insertion_GPa": 0.11, "estimated_change_at_a_relaxed_volume_eV": {"solution_energy": 0.0, "barrier": -0.09}, "at_the_top": {"neighbours": {"N": {"count": 1, "shortest_Å": 2.24, "mean_Å": 2.24}, "Ta": {"count": 6, "shortest_Å": 2.91, "mean_Å": 3.06}}, "charge_e": 0.63, "volume_Å³": 21.8, "moment_μB": 0.0}, "moving_most_across_the_top": "N, 2.7 Å from the guest", "at_the_end": {"neighbours": {"O": {"count": 1, "shortest_Å": 2.41, "mean_Å": 2.41}, "Ta": {"count": 6, "shortest_Å": 2.78, "mean_Å": 2.95}}, "charge_e": 0.21, "volume_Å³": 22.7, "moment_μB": 0.0}, "jump_Å": 2.14, "neighbours_left_behind": 4, "other_atoms_that_moved_over_1_Å": ["N 1.6"], "band": [[0.0, 0.0], [0.3, 0.1], [0.6, 0.26], [1.1, 0.46], [1.4, 0.66], [1.6, 1.22], [1.8, 1.57], [2.0, 1.48], [2.1, 1.37], [2.1, 1.35]], "other_bands'_tops_eV": ["2.79 (unfinished)", "2.08 (unfinished)"], "moved_with_spin": false, "rise_in_the_cell's_pressure_from_start_to_top_GPa": 2.14}}, {"cell": 3, "took_the_site_of_a_host_atom": "N", "solution_energy_eV": {"r²SCAN": 0.5, "PBEsol": 0.77, "RPBE": 0.99}, "barrier_eV": {"r²SCAN": 2.66, "PBEsol": 2.33, "RPBE": 2.52}, "top_over_the_element_eV": {"r²SCAN": 3.16, "PBEsol": 3.1, "RPBE": 3.52}, "end_over_start_eV": {"r²SCAN": 2.48, "PBEsol": 2.17, "RPBE": 2.37}, "log10_of_the_hop's_rate_per_s": {"100 °C": {"r²SCAN": -23.1, "PBEsol": -18.5, "RPBE": -21.2, "spread": 4.6}, "400 °C": {"r²SCAN": -6.8, "PBEsol": -4.3, "RPBE": -5.8, "spread": 2.5}}, "in_r²SCAN": {"start's_distance_from_the_void_Å": 2.3, "at_the_start": {"neighbours": {"Ta": {"count": 8, "shortest_Å": 2.58, "mean_Å": 3.09}}, "charge_e": -0.41, "volume_Å³": 24.6, "moment_μB": 0.0}, "host_atoms_displaced_over_1_Å_at_the_start": {"N": 3, "Ta": 4}, "rise_in_the_cell's_pressure_on_insertion_GPa": 4.01, "estimated_change_at_a_relaxed_volume_eV": {"solution_energy": -0.3, "barrier": -0.09}, "at_the_top": {"neighbours": {"N": {"count": 3, "shortest_Å": 2.12, "mean_Å": 2.28}, "Ta": {"count": 4, "shortest_Å": 2.84, "mean_Å": 3.13}}, "charge_e": 0.94, "volume_Å³": 22.0, "moment_μB": 0.0, "cell's_moment_μB": 0.5, "atoms_near": "N 1.48 -0.86 -1.25; N -1.33 -1.53 -0.83; N -2.07 0.40 1.40; Ta -0.84 2.07 1.75; O 2.78 -0.02 0.93; O -2.84 0.93 -0.97; Ta 0.18 -2.08 -2.37; N 1.72 2.37 -1.17; N 1.11 2.30 1.89; Ta 2.93 0.73 -1.01; Ta -3.20 -0.89 0.07; Ta 2.34 -1.94 1.90"}, "moving_most_across_the_top": "the guest", "at_the_end": {"neighbours": {"N": {"count": 2, "shortest_Å": 2.16, "mean_Å": 2.2}, "Ta": {"count": 7, "shortest_Å": 3.02, "mean_Å": 3.26}}, "charge_e": 0.82, "volume_Å³": 22.4, "moment_μB": 0.0, "cell's_moment_μB": 0.6}, "jump_Å": 3.24, "neighbours_left_behind": 5, "other_atoms_that_moved_over_1_Å": ["Ta 3.0", "O 1.7", "O 1.3"], "band": [[0.0, 0.0], [0.1, 1.13], [0.1, 1.17], [0.2, 1.6], [0.2, 0.9], [0.2, 2.13], [0.2, 2.16], [0.2, 1.86], [1.4, 2.2], [2.7, 2.82], [3.2, 2.64]], "other_bands'_tops_eV": ["3.19 (unfinished)", "4.54 (unfinished)", "5.19 (unfinished)"], "moved_with_spin": false, "rise_in_the_cell's_pressure_from_start_to_top_GPa": 0.57}}], "run_times": ["a search for paths on the learned potential PET-MAD-S 1.6 (113 atoms): 7,160 s on 16 vCPUs (AMD EPYC).", "r²SCAN relaxations and elastic bands in our DFT code, for a guest in a void, 13 runs (113 atoms): 32 to 258 s each on one H100.", "searches for saddles and their ends with a learned potential, and not DFT, 6 runs (113 atoms): 7 to 112 s each on one shared H100.", "a search for paths on the learned potential PET-MAD-S 1.6, 3 runs (113 atoms): 1,096 to 5,570 s each on 4 vCPUs (AMD EPYC, Intel Xeon).", "searches for lower electronic states, and single points in r²SCAN, PBEsol and RPBE, in our DFT code, 8 runs (112 to 113 atoms): 52 to 205 s each on one H100.", "r²SCAN relaxation of an element's crystal in our DFT code (2 atoms): 95 s on 8 vCPUs (Intel Xeon).", "PBEsol relaxation of an element's crystal in our DFT code (2 atoms): 87 s on 8 vCPUs (Intel Xeon).", "RPBE relaxation of an element's crystal in our DFT code (2 atoms): 79 s on 8 vCPUs (Intel Xeon).", "searches for lower electronic states, and single points in r²SCAN, PBEsol and RPBE, in our DFT code, 2 runs (112 atoms): 53 to 59 s each on one H200."]}